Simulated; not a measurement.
{"material": "amorphous Si₈₈Al₁₂ oxynitride with 11% N", "family": "silicate glasses and oxynitrides", "design": {"base": "Si", "second": "Al", "second_percent": 12, "third": null, "third_percent": 0, "fourth": null, "fourth_percent": 0, "nitrogen": 11}, "nominal_atomic_percent": {"Al": 4.23, "N": 7.13, "O": 57.65, "Si": 31.0}, "method": "One cell of this glass, which learned potentials quenched from the melt and DFT then relaxed. One cell's values scatter about the glass's. Springs kept the hot anions from pairing. So fast a quench leaves more disorder than a real glass has, and the composition may really crystallise or unmix. VASP then calculated the cells in r²SCAN+rVV10 at one k-point, without spin. A cell counts as relaxed if no force is over 0.15 eV/Å. A learned potential proposes how the ions follow a strain or a field, and directions in which it slides are pinned. That can leave one cell's modulus a fifth too high. The moduli are Voigt's averages, an upper bound. Neighbours are counted within 1.32 times the cation's usual distance to its three nearest anions, and their means are over the cations. The mean bond length averages each kind of bond's median. The formation energy is from the elements' crystals and molecules, whose runs had their own cutoff and k-meshes, with no correction. The electrons' responses are plain r²SCAN's. The spectrum is of independent electrons on a finer mesh, with the empty bands raised by HSE06's shift. Tauc's line is fitted where α is 30,000 to 200,000 per cm, and no gap is given where it ends well below the cells' lowest transitions. The index is at 633 nm, from ε∞ in a finite field, with that spectrum's dispersion.", "check_against_measurements": {"summary": "Against measurements on dense films and bulk glasses of oxides and oxynitrides, this method's mean error, and its root-mean-square error in a change, were: density 1% low and 5% (45 cases); Young's modulus 18% low and 21% (29 cases); index 1% high and 3% (34 cases); dielectric constant κ 3% low and 37% (76 cases); Tauc gap 13% low and 23% (31 cases, and 1 with no value). Over amorphous materials of all sorts, they were 1% high and 2% for 50 bond lengths, and 1% high and 13% for 53 coordination numbers. No formation energy or thermal conductivity was compared.", "properties": {"density": {"bar": "met", "least_change_taken_as_resolved": "12%"}, "Young's modulus": {"bar": "missed, with an error in a change of 21% (23% among films), against a bar of 11% and 64% for predicting no change", "least_change_taken_as_resolved": "26%"}, "refractive index": {"bar": "missed, with an error in a change of 4.1% among films, against a bar of 3.5% and 19% for predicting no change", "least_change_taken_as_resolved": "7%"}, "dielectric constant κ": {"bar": "missed, with an error in a change of 37% (45% among films), against a bar of 15% and 90% for predicting no change", "least_change_taken_as_resolved": "57%"}, "Tauc gap": {"bar": "missed, with an error in a change of 23%, against a bar of 9% and 39% for predicting no change", "least_change_taken_as_resolved": "26%"}, "mean bond length": {"bar": "missed, with an error in a change of 2.7% among films, against a bar of 2% and 22% for predicting no change", "least_change_taken_as_resolved": "4%"}, "mean coordination number": {"bar": "missed, with an error in a change of 13% (15% among films), against a bar of 10% and 69% for predicting no change", "least_change_taken_as_resolved": "17%"}}}, "atoms_in_the_cell": {"Al": 4, "N": 8, "O": 58, "Si": 32}, "density_g_per_cm3": 2.489, "youngs_modulus_gpa": 104.446, "mean_coordination": 4.0, "mean_bond_length_angstrom": 1.649, "formation_energy_ev_per_atom": -2.71, "static_dielectric_constant": 4.885, "refractive_index": 1.564, "tauc_gap_ev": 6.719, "bulk_modulus_gpa": 64.092, "shear_modulus_gpa": 42.513, "electronic_dielectric_constant": 2.415, "hse06_gap_between_levels_at_gamma_ev": 5.305, "failures": [], "structure_from_the_learned_potential": {"cubic_cell_side_angstrom": 11.108, "positions_angstrom": {"Al": [[6.692, 5.36, 10.25], [6.058, 0.29, 0.094], [1.615, 8.459, 8.8], [8.812, 9.759, 1.169]], "N": [[10.14, 10.897, 0.561], [2.544, 6.283, 0.327], [10.377, 2.581, 3.89], [3.57, 8.478, 9.19], [8.839, 9.079, 10.572], [7.129, 10.28, 4.399], [9.498, 4.289, 1.776], [10.96, 2.49, 0.99]], "O": [[9.007, 8.647, 2.468], [0.747, 7.128, 9.489], [7.123, 3.928, 3.197], [5.118, 6.4, 10.202], [7.103, 10.651, 1.497], [6.642, 4.381, 0.742], [7.93, 2.238, 5.019], [9.534, 6.381, 3.921], [8.84, 7.826, 8.313], [6.151, 1.447, 3.249], [8.823, 3.191, 10.507], [5.47, 3.169, 5.122], [2.711, 10.633, 3.929], [4.425, 4.097, 10.617], [7.935, 2.055, 8.135], [0.747, 0.541, 2.605], [9.949, 3.69, 8.403], [5.077, 6.749, 7.697], [7.861, 6.572, 10.448], [7.223, 4.416, 8.907], [7.788, 6.273, 2.012], [7.573, 10.775, 7.104], [7.42, 6.545, 6.488], [2.369, 9.154, 0.227], [2.579, 8.211, 2.598], [0.285, 4.606, 5.12], [3.779, 4.101, 6.836], [4.738, 10.301, 0.014], [9.987, 6.384, 6.472], [6.897, 0.252, 9.707], [4.195, 3.939, 1.965], [4.86, 9.171, 3.452], [11.083, 4.913, 10.765], [1.487, 0.719, 0.067], [5.582, 1.915, 0.574], [0.738, 1.634, 8.821], [1.623, 1.935, 4.813], [3.029, 8.325, 5.141], [8.67, 0.832, 2.938], [5.691, 8.409, 5.841], [0.505, 7.362, 1.004], [0.477, 10.042, 9.435], [0.734, 7.201, 4.833], [3.01, 1.916, 2.75], [10.876, 2.337, 6.476], [9.416, 0.077, 8.912], [5.166, 5.785, 5.295], [2.312, 6.219, 6.627], [9.499, 0.191, 5.303], [8.834, 8.764, 5.892], [1.289, 3.948, 2.642], [2.857, 10.945, 9.287], [6.432, 8.421, 9.258], [7.077, 7.636, 3.902], [1.334, 3.95, 7.738], [2.96, 5.4, 9.011], [1.322, 8.589, 7.115], [3.229, 4.268, 4.276]], "Si": [[8.768, 7.393, 6.787], [8.428, 3.363, 8.916], [7.986, 7.967, 9.681], [7.168, 0.196, 3.021], [2.582, 4.932, 7.534], [3.264, 9.11, 3.762], [8.444, 7.295, 3.089], [9.978, 10.234, 10.101], [10.686, 6.096, 5.042], [6.649, 2.715, 4.158], [8.282, 10.285, 5.728], [7.854, 4.685, 1.981], [7.892, 0.476, 8.488], [1.831, 7.62, 5.96], [3.508, 9.775, 10.297], [5.854, 6.855, 6.292], [0.158, 2.883, 7.938], [2.089, 7.818, 1.127], [3.677, 5.546, 10.418], [0.81, 6.308, 10.858], [6.166, 8.877, 4.367], [0.219, 0.839, 1.08], [0.361, 2.958, 5.121], [10.081, 3.736, 0.235], [2.887, 3.535, 2.875], [5.181, 3.417, 0.783], [2.008, 0.926, 3.555], [5.017, 7.679, 9.015], [10.825, 3.35, 2.451], [4.412, 4.355, 5.375], [9.2, 1.466, 4.339], [1.381, 0.381, 9.615]]}}, "structure_relaxed_by_dft": {"cubic_cell_side_angstrom": 11.094, "positions_angstrom": {"Al": [[6.662, 5.347, 10.229], [6.059, 0.282, 0.092], [1.608, 8.454, 8.783], [8.803, 9.757, 1.176]], "N": [[10.134, 10.885, 0.557], [2.522, 6.271, 0.335], [10.374, 2.581, 3.882], [3.557, 8.471, 9.179], [8.828, 9.06, 10.571], [7.132, 10.268, 4.387], [9.472, 4.279, 1.765], [10.941, 2.489, 0.987]], "O": [[8.999, 8.645, 2.472], [0.742, 7.121, 9.466], [7.106, 3.94, 3.202], [5.101, 6.395, 10.202], [7.096, 10.641, 1.488], [6.634, 4.377, 0.738], [7.93, 2.235, 5.015], [9.52, 6.366, 3.913], [8.833, 7.832, 8.305], [6.146, 1.454, 3.243], [8.801, 3.175, 10.478], [5.468, 3.169, 5.127], [2.714, 10.614, 3.922], [4.423, 4.09, 10.606], [7.929, 2.045, 8.107], [0.746, 0.55, 2.609], [9.923, 3.701, 8.378], [5.076, 6.733, 7.7], [7.852, 6.54, 10.417], [7.184, 4.402, 8.882], [7.767, 6.277, 2.0], [7.565, 10.744, 7.087], [7.416, 6.53, 6.491], [2.36, 9.139, 0.232], [2.577, 8.188, 2.599], [0.293, 4.6, 5.112], [3.778, 4.1, 6.84], [4.732, 10.286, 0.026], [9.986, 6.374, 6.468], [6.886, 0.249, 9.686], [4.207, 3.934, 1.972], [4.861, 9.154, 3.441], [11.051, 4.907, 10.74], [1.496, 0.716, 0.073], [5.591, 1.907, 0.568], [0.724, 1.643, 8.826], [1.63, 1.932, 4.814], [3.04, 8.308, 5.139], [8.664, 0.838, 2.925], [5.697, 8.406, 5.845], [0.485, 7.357, 0.997], [0.481, 10.028, 9.425], [0.734, 7.196, 4.824], [3.013, 1.916, 2.748], [10.854, 2.324, 6.467], [9.403, 0.062, 8.892], [5.156, 5.788, 5.287], [2.307, 6.221, 6.632], [9.504, 0.184, 5.29], [8.835, 8.743, 5.874], [1.294, 3.95, 2.626], [2.857, 10.937, 9.277], [6.421, 8.411, 9.262], [7.071, 7.621, 3.904], [1.325, 3.941, 7.709], [2.941, 5.382, 9.014], [1.313, 8.597, 7.1], [3.226, 4.265, 4.278]], "Si": [[8.765, 7.382, 6.783], [8.402, 3.362, 8.888], [7.976, 7.951, 9.675], [7.161, 0.202, 3.013], [2.575, 4.926, 7.531], [3.266, 9.091, 3.758], [8.435, 7.287, 3.083], [9.965, 10.212, 10.089], [10.676, 6.086, 5.033], [6.645, 2.718, 4.16], [8.284, 10.265, 5.711], [7.839, 4.688, 1.98], [7.88, 0.467, 8.464], [1.829, 7.618, 5.953], [3.501, 9.763, 10.29], [5.849, 6.848, 6.292], [0.145, 2.882, 7.926], [2.075, 7.802, 1.131], [3.66, 5.536, 10.418], [0.795, 6.299, 10.837], [6.164, 8.868, 4.364], [0.224, 0.845, 1.083], [0.366, 2.953, 5.117], [10.055, 3.726, 0.228], [2.888, 3.538, 2.874], [5.181, 3.407, 0.783], [2.013, 0.922, 3.554], [5.005, 7.671, 9.012], [10.812, 3.359, 2.445], [4.41, 4.354, 5.378], [9.203, 1.465, 4.332], [1.382, 0.386, 9.605]]}}, "run_times": ["melt and quench on the learned potential PET-MAD-S 1.6 (with VASP's single points, to correct its pressure), 6 runs (97 to 102 atoms): 3,459 to 5,786 s each on 4 vCPUs (AMD EPYC, Intel Xeon).", "r²SCAN+rVV10 relaxation in VASP, 6 runs (97 to 102 atoms): 237 to 842 s each on 16 vCPUs (AMD EPYC, Intel Xeon).", "r²SCAN response to a field in VASP, 4 runs (97 to 102 atoms): 805 to 2,340 s each on 16 vCPUs (AMD EPYC, Intel Xeon).", "r²SCAN+rVV10 force constants in VASP, 4 runs (97 to 102 atoms): 470 to 1,044 s each on 16 vCPUs (AMD EPYC, Intel Xeon).", "r²SCAN+rVV10 elastic constants in VASP, 6 runs (97 to 102 atoms): 633 to 1,808 s each on 16 vCPUs (AMD EPYC, Intel Xeon).", "HSE06 levels in VASP, 4 runs (97 to 102 atoms): 151 to 177 s each on 16 vCPUs (AMD EPYC, Intel Xeon).", "r²SCAN optical spectrum in VASP, 4 runs (97 to 102 atoms): 413 to 809 s each on 16 vCPUs (AMD EPYC, Intel Xeon).", "r²SCAN response to a field in VASP (again, by damped steps, as the Born charges had missed their sum rule), 2 runs (102 atoms): 2,378 to 2,935 s each on 16 vCPUs (AMD EPYC)."]}